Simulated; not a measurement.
{"formula": "SnClF", "space_group": "Pnma", "property": "Mössbauer parameters", "of": {"nucleus": "119Sn"}, "method": {"name": "r²SCAN+rVV10", "program": "dft", "known_error": "In our tests its isomer shifts missed 27 measured ones by 0.12 mm/s on average, and its splittings were typically a quarter off, and too large for tin(II)."}, "notes": ["The parameters are for atoms at rest. Velocities are for the γ ray of 23.87 keV. The splitting has the sign of eQVzz, for the excited level's tabulated quadrupole moment Q of −132 mb (Stone, IAEA, INDC(NDS)-0833, 2021).", "The isomer shift is against CaSnO₃ or SnO₂, from the density at the nucleus by a straight line that is fitted to the measured shifts of 27 sites. How well it ranks similar crystals hasn't been tested.", "Spin–orbit coupling is left out, which can move the gradients at and beside Sn. In our tests it moved some heavy elements' by next to nothing, and Bi's in Bi₂Se₃ by over half.", "The remaining notes are on the crystal's structure and ground state.", "The gap of a halide in r²SCAN+rVV10 is typically 25 to 35% too narrow, by our tests."], "caution": "The crystal's structure or ground state is in some doubt; see the notes after the results.", "values": {"sites": {"Sn": {"isomer_shift_mm_per_s": 3.84, "quadrupole_splitting_mm_per_s": 1.62, "Vzz_1e21_V_per_m2": -19.3, "asymmetry": 0.26, "Vzz_axis": "along c"}}}, "structure": {"cell": {"a": 6.039, "b": 4.32, "c": 10.141}, "sites": [["Sn", "4c", 0.2117, 0.25, 0.0893], ["Cl", "4c", 0.3958, 0.25, 0.865], ["F", "4c", 0.3956, 0.25, 0.5224]], "relaxed_in": "r²SCAN+rVV10", "starting_structure": "a measured one from the Crystallography Open Database"}, "ground_state": {"method": "r²SCAN+rVV10", "program": "dft", "energy_above_hull_meV_per_atom": 0, "magnetic_order": "none"}, "notes_on_the_results": {"notes": ["By Löwdin's projections, Sn's valence shell holds 1.85 s and 1.23 p electrons, of which the p orbital along the axis of Vzz holds 0.55 electrons, and the two across it 0.34 each on average. These counts move charge from anions to cations, so they compare only between sites with like neighbours, and to about 0.03 electron. In our tests such counts followed large changes of a gradient, but not always those of about 10%. In a few test crystals an s electron was worth about +3.6 mm/s of shift, and a p electron −0.4.", "The remaining notes are on the crystal's structure and ground state.", "Learned potentials relaxed some other structures of this formula and put them higher, and DFT didn't calculate them, so one may still be lower."]}, "run_times": {"this_property": ["r²SCAN+rVV10 single point with electric field gradients (12 atoms, 140 k-points): 17 s on 4 vCPUs (AMD EPYC).", "r²SCAN+rVV10 single point (12 atoms, 140 k-points): 26 s on 4 vCPUs (AMD EPYC).", "Together these used 2.9 vCPU-minutes."]}}